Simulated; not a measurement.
{"formula": "Y3Sc3RuBi2", "space_group": "P-62m", "property": "Mössbauer parameters", "of": {"nucleus": "99Ru"}, "method": {"name": "r²SCAN+rVV10", "program": "dft", "known_error": "In our tests its isomer shifts missed 11 measured ones by 0.06 mm/s on average, of a range of 1.9."}, "notes": ["The parameters are for atoms at rest. Velocities are for the γ ray of 89.4 keV. The coupling is eQVzz, for the excited level's tabulated quadrupole moment Q of +231 mb (Stone, IAEA, INDC(NDS)-0833, 2021).", "The hyperfine field rests on the calculated magnetic order, leaves out its orbital and dipolar parts, which can be as large, and isn't given as a value. In our tests on two oxides, with parallel spins, it was 0.9 and 2.9 times the measured one.", "The isomer shift is against Ru metal, from the density at the nucleus by a straight line that is fitted to the measured shifts of 11 sites. Four of those are complex ions, which we calculated in salts of our own choice. We haven't compared this nucleus's calculated couplings with measured ones.", "Spin–orbit coupling is left out, which can move the gradients at and beside Bi. In our tests it moved some heavy elements' by next to nothing, and Bi's in Bi₂Se₃ by over half.", "The gradients are those of the magnetic state, whose order, uneven filling of the orbitals or slight distortion can give a site a gradient or an asymmetry that the structure's symmetry forbids."], "caution": "The crystal's structure or ground state is in some doubt; see the notes after the results.", "structure": {"cell": {"a": 7.941, "c": 4.179}, "sites": [["Y", "3f", 0.3922, 0, 0], ["Sc", "3g", 0.7767, 0, 0.5], ["Ru", "1a", 0, 0, 0], ["Bi", "2d", "1/3", "2/3", 0.5]], "relaxed_in": "r²SCAN+rVV10", "starting_structure": "a calculated one from the Open Quantum Materials Database"}, "values": {"sites": {"Ru": {"isomer_shift_mm_per_s": 0.25, "quadrupole_coupling_mm_per_s": 0.53, "Vzz_1e21_V_per_m2": 6.81, "asymmetry": 0, "Vzz_axis": "along c", "contact_hyperfine_field_T": null}}}, "ground_state": {"method": "r²SCAN+rVV10", "program": "dft", "energy_above_hull_meV_per_atom": 0, "magnetic_order": "ferromagnetic", "kind_of_order_is_decided_in_this_method": false}, "notes_on_the_results": {"notes": ["At Ru the calculation gives a contact hyperfine field of −1.5 T, counted as positive along the crystal's net spin moment.", "By Löwdin's projections, Ru's d orbitals hold 7.51 electrons, and dxy + dx²−y² − (dxz + dyz)/2 − dz² is 0.00, with z along the axis of Vzz. These counts move charge from anions to cations, so they compare only between sites with like neighbours, and to about 0.03 electron. A positive imbalance makes Vzz more positive, but uneven p orbitals, which aren't counted, often outweigh it.", "The remaining notes are on the crystal's structure and ground state.", "The magnetic order is undecided, since no order with opposed spins was tried. DFT often gives a metal weak moments that the real one lacks, so this one's may not be real."]}, "run_times": {"this_property": ["r²SCAN+rVV10 single point with electric field gradients, 2 runs (9 atoms, spin-polarised): 59 s (960 k-points) and 2.5 min (2,420 k-points) on 16 vCPUs (AMD EPYC).", "r²SCAN+rVV10 single point (9 atoms, 588 k-points, spin-polarised): 59 s on 16 vCPUs (AMD EPYC).", "Together these used 71 vCPU-minutes."]}}